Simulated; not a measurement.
{"formula": "Ti2Fe21B6", "space_group": "Fm-3m", "property": "Bader charges", "method": {"name": "r²SCAN, with Bader's analysis of the density", "program": "our DFT code", "known_error": "In our tests on over 100 crystals, our DFT code's and VASP's mean charges of an element differed by 0.01 e in the median, and by about 0.3 e at most, in perchlorates, where our DFT code's match a calculation with all the electrons."}, "notes": ["Sites are numbered by element in the order of the structure's list, and are given only where an element's atoms differ by 0.05 e or more.", "A Bader charge is not an oxidation state: in a salt it's usually smaller, and in an alloy it also counts how the atoms share the space.", "Our own script averages the atoms' charges, and gives any maximum of the density on a bond between two like atoms of a non-metal or metalloid to those atoms.", "Electrons between the atoms, as in an electride, count as an atom's unless the density has a maximum there.", "The remaining notes are on the crystal's structure and ground state.", "r²SCAN puts the magnetic metals Cr, Fe and Co too low in energy beside many of their compounds, so one that has been made can seem unstable, most of all where that element is among its competing phases.", "r²SCAN can give a metal moments that are too large, or that the real one lacks, and can choose the wrong order."], "values": {"mean_charges_e": {"Ti": 1.34, "Fe": 0.14, "B": -0.93}, "charges_of_unlike_sites_e": {"Fe1": 0.32, "Fe2": 0.12, "Fe3": 0.13}, "mean_basin_volumes_Å3": {"Ti": 9.9, "Fe": 11.1, "B": 8.9}}, "structure": {"cell": {"a": 10.712}, "sites": [["Ti", "8c", 0.25, 0.25, 0.25], ["Fe", "4a", 0, 0, 0], ["Fe", "32f", 0.3843, 0.3843, 0.3843], ["Fe", "48h", 0, 0.1721, 0.1721], ["B", "24e", 0.2733, 0, 0]], "relaxed_in": "r²SCAN", "starting_structure": "a calculated one from the Alexandria database"}, "ground_state": {"method": "r²SCAN", "program": "our DFT code", "energy_above_hull_meV_per_atom": 75, "magnetic_order": "ferrimagnetic"}, "run_times": {"this_property": ["Our DFT code, r²SCAN single point with Bader charges (29 atoms, 7×7×7 k-mesh, spin-polarised): 55 s on 16 vCPUs (AMD EPYC)."]}}